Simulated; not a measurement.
{"material": "Cr₃Si on AlGaSb₂(001)", "family": "semiconductors under one contact", "design": {"semiconductor": "AlGaSb2", "face": "(001)", "contact": "Cr3Si"}, "name": "Cr₃Si on AlGaSb₂(001)", "semiconductor": "AlGaSb2", "semiconductor_face": "(001)", "contact": "Cr3Si", "contact_structure": "A15", "contact_space_group": "Pm-3n", "spin": "none, so any magnetic order is left out", "terminating_element": null, "segregated_element": null, "method": "Periodic cells of alternating semiconductor and contact, each with two interfaces and its own orientation of the contact, which takes the strain. The learned potential PET-MAD chose each cell's endings and arrangement. Our DFT code then relaxed all but the semiconductor's middle in r²SCAN (PAW, 480 eV). A barrier joins r²SCAN's Fermi level to the bulk's HSE06 band edges through the electrostatic potential in that middle, with spin–orbit coupling in the valence edge. It and the interface energy are means of the cell's two interfaces. The interface energy is against the bulk semiconductor and the strained contact, whose strain energy is the learned potential's, at the chemical potentials given, which are in the middle of any range that is left free, and against the pure element for any added atoms. That with no reservoir has each cell at the potentials that favour it least, of those that the two crystals allow with the difference between the two mixed elements held as given. A relaxation has settled once its forces are under 0.12 eV/Å and the next step promises under 0.03 eV, or once they are under 0.35 eV/Å and two steps have gained under 0.03 eV.", "check_against_measurements": {"summary": "The calculated electron barriers were compared with 84 published values, for cleanly laid metals and a few silicides on 16 semiconductors, and their difference between two semiconductors under one contact was 0.42 eV off (root mean square), or 0.38 eV without two partly finished cases. Diamond, SiC, GaN and ZnO were then set aside, as their barriers had been 0.6 to 1.2 eV off in separate checks of changing the contact, and on the other eleven it was 0.30 eV off, against 0.58 eV for predicting none, with barriers that were 0.16 eV too low on average, and nearly 0.4 eV on ZnS, ZnTe and CdTe. The difference between two contacts on one III–V crystal was worse than predicting none, and so was that between two nitrides or other such compounds on Si or Ge. On Ge, counting a later comparison, six of the seven contacts that were calculated under 0.35 eV measure 0.49 to 0.60. The ordered alloys, InAs, GaSb, AlSb, AlP, BP, BAs, BeTe, CdSe, the polar faces of CdS, compound contacts on any of these but Si and Ge, hole barriers, interface energies and the effect of changing the face are unchecked.", "properties": {"electron barrier": {"bar": "missed, with an error in a change of 0.42 eV, against a bar of 0.40 and 1.50 for predicting no change, once two partly finished cases are counted", "least_change_taken_as_resolved": "0.45 eV"}}, "failed": {"a barrier's change between two contacts on one III–V crystal": "an error in a change of 0.22 eV, against a bar of 0.40 and 0.17 for predicting no change", "a barrier's change between two nitrides or other such compounds on Si or Ge": "an error in a change of 0.36 eV, against a bar of 0.40 and 0.26 for predicting no change"}}, "notes": ["with one cell, the barrier is that of the arrangement found, and another search could give a different one", "every interface is clean and at 0 K; the search lets the outer 3 to 4 Å of each crystal mix, which for a reactive metal can take up most or all of the contact, as that may be only 11 Å thick", "the search is short and can miss the lowest arrangement, and the barriers have no image lowering or band bending", "the k-mesh is shifted to leave out the zone's centre, so states at a band's very edge aren't sampled; a negative barrier means that the Fermi level lies in the band, and its size is rough", "VASP supplied the band edges' small steps from the k-mesh to the true extrema, and the spin–orbit shift", "the two mixed elements' chemical potentials differ as the energies of formation of AlSb and GaSb do, or as nearly as the contact allows", "AlGaSb₂ is an ordered crystal, which stands for the alloy with equal parts", "a parent compound's calculated gap is 0.2 to 0.4 eV too narrow, so this crystal's is probably narrower than the real alloy's"], "caution": "Some of these results are doubtful; see the notes after them.", "electron_barrier_eV": 0.11, "hole_barrier_eV": 0.74, "hse06_band_gap_eV": 0.85, "interface_energy_J_per_m2": 2.07, "interface_energy_with_no_reservoir_J_per_m2": 2.26, "values_are": "means over the cells", "cells_without_a_result": 0, "barrier_standard_error_eV": 0.14, "barrier_standard_error_is": "from the 0.14 eV by which such a contact's cells usually scatter", "chemical_potentials_against_the_elements_eV": {"Al": -0.3, "Ga": -0.23, "Sb": -0.23, "Cr": -0.23, "Si": -0.7}, "cells": [{"contact_face": "(100)", "contact_strains_percent": [-2.7, -2.7], "area_angstrom2": 38.0, "formula": "Al10Cr34Ga8Sb16Si12", "electron_barrier_eV": 0.11, "hole_barrier_eV": 0.74, "interface_energy_J_per_m2": 2.07, "k_mesh": [4, 4, 1], "largest_force_eV_per_angstrom": 0.087, "relaxation_settled": true, "thickest_mixed_layer_angstrom": 0.0, "contact_atoms": 46, "contact_atoms_over_3.6_angstrom_from_the_semiconductors": 30, "structure_from_the_learned_potential": {"lattice_angstrom": [[4.358, 4.358, 0.0], [-4.358, 4.358, 0.0], [0.003, 0.017, 38.673]], "species": ["Si", "Si", "Cr", "Cr", "Cr", "Cr", "Cr", "Cr", "Cr", "Cr", "Cr", "Cr", "Si", "Si", "Al", "Al", "Sb", "Sb", "Ga", "Ga", "Sb", "Sb", "Al", "Al", "Sb", "Sb", "Ga", "Ga", "Sb", "Sb", "Al", "Al", "Sb", "Sb", "Ga", "Ga", "Sb", "Sb", "Al", "Al", "Sb", "Sb", "Ga", "Ga", "Sb", "Sb", "Al", "Al", "Si", "Si", "Cr", "Cr", "Cr", "Cr", "Cr", "Cr", "Cr", "Cr", "Cr", "Cr", "Si", "Si", "Cr", "Cr", "Si", "Si", "Cr", "Cr", "Cr", "Cr", "Cr", "Cr", "Si", "Si", "Cr", "Cr", "Cr", "Cr", "Cr", "Cr"], "cartesian_positions_angstrom": [[0.009, 2.148, -14.413], [0.009, 6.507, -14.412], [3.265, 4.325, -14.396], [-1.093, 4.325, -14.396], [1.11, 4.325, -14.396], [-3.249, 4.325, -14.396], [2.189, 6.503, -13.243], [-2.169, 6.503, -13.243], [0.009, 1.002, -12.234], [0.009, 5.36, -12.233], [0.008, 3.287, -12.218], [0.008, 7.646, -12.218], [2.186, 4.326, -12.149], [-2.172, 4.326, -12.149], [-2.17, 6.506, -10.792], [2.188, 6.506, -10.792], [0.008, 2.179, -9.246], [0.009, 6.537, -9.245], [-0.001, 0.0, -7.679], [-0.001, 4.358, -7.679], [2.179, 4.358, -6.152], [-2.179, 4.358, -6.152], [2.179, 2.179, -4.608], [2.179, 6.537, -4.608], [0.0, 6.537, -3.064], [0.0, 2.179, -3.064], [0.0, 0.0, -1.532], [0.0, 4.358, -1.532], [2.179, 4.358, 0.0], [-2.179, 4.358, 0.0], [2.179, 2.179, 1.544], [2.179, 6.537, 1.544], [0.0, 6.537, 3.088], [0.0, 2.179, 3.088], [0.0, 0.0, 4.62], [0.0, 4.358, 4.62], [2.179, 4.358, 6.152], [-2.179, 4.358, 6.152], [2.177, 2.179, 7.678], [2.176, 6.537, 7.678], [-0.003, 6.531, 9.234], [-0.003, 2.173, 9.234], [-0.003, 4.352, 10.756], [-0.003, 8.71, 10.756], [-2.182, 4.349, 12.325], [2.176, 4.349, 12.325], [-2.17, 6.528, 13.873], [-2.17, 2.17, 13.873], [0.01, 2.165, 15.232], [0.01, 6.523, 15.232], [1.056, 4.344, 15.309], [-3.302, 4.344, 15.309], [-1.033, 4.342, 15.309], [3.325, 4.342, 15.309], [-2.167, 6.522, 16.328], [-2.167, 2.164, 16.328], [0.012, 3.242, 17.481], [0.012, 7.6, 17.481], [0.011, 5.442, 17.481], [0.011, 1.083, 17.481], [-2.168, 4.342, 17.497], [2.191, 4.342, 17.497], [-2.167, 2.162, 18.605], [-2.167, 6.52, 18.605], [0.012, 2.163, 19.744], [0.012, 6.521, 19.744], [3.274, 4.341, 19.75], [-1.084, 4.341, 19.75], [-3.252, 4.341, 19.75], [1.106, 4.341, 19.75], [-2.167, 2.162, 20.88], [-2.167, 6.52, 20.88], [2.19, 4.342, 22.013], [-2.168, 4.342, 22.013], [0.011, 3.246, 22.009], [0.011, 7.605, 22.009], [0.011, 1.078, 22.01], [0.011, 5.436, 22.01], [-2.167, 2.161, 23.151], [-2.167, 6.519, 23.151]]}, "structure_relaxed_in_r2scan": {"lattice_angstrom": [[4.358, 4.358, 0.0], [-4.358, 4.358, 0.0], [0.011, 0.066, 38.69]], "species": ["Si", "Si", "Cr", "Cr", "Cr", "Cr", "Cr", "Cr", "Cr", "Cr", "Cr", "Cr", "Si", "Si", "Al", "Al", "Sb", "Sb", "Ga", "Ga", "Sb", "Sb", "Al", "Al", "Sb", "Sb", "Ga", "Ga", "Sb", "Sb", "Al", "Al", "Sb", "Sb", "Ga", "Ga", "Sb", "Sb", "Al", "Al", "Sb", "Sb", "Ga", "Ga", "Sb", "Sb", "Al", "Al", "Si", "Si", "Cr", "Cr", "Cr", "Cr", "Cr", "Cr", "Cr", "Cr", "Cr", "Cr", "Si", "Si", "Cr", "Cr", "Si", "Si", "Cr", "Cr", "Cr", "Cr", "Cr", "Cr", "Si", "Si", "Cr", "Cr", "Cr", "Cr", "Cr", "Cr"], "cartesian_positions_angstrom": [[0.004, 2.103, -14.429], [0.004, 6.461, -14.429], [3.269, 4.28, -14.395], [-1.089, 4.28, -14.395], [1.096, 4.28, -14.395], [-3.262, 4.28, -14.395], [2.183, 6.456, -13.249], [-2.175, 6.456, -13.249], [0.003, 1.03, -12.207], [0.003, 5.388, -12.207], [0.003, 3.162, -12.179], [0.003, 7.52, -12.179], [2.182, 4.278, -12.133], [-2.176, 4.278, -12.133], [-2.176, 6.455, -10.781], [2.182, 6.455, -10.781], [0.002, 2.18, -9.233], [0.002, 6.538, -9.233], [0.0, -0.001, -7.678], [0.0, 4.357, -7.678], [2.179, 4.358, -6.152], [-2.179, 4.358, -6.152], [2.179, 2.179, -4.608], [2.179, 6.537, -4.608], [0.0, 6.537, -3.064], [0.0, 2.179, -3.064], [0.0, 0.0, -1.532], [0.0, 4.358, -1.532], [2.179, 4.358, 0.0], [-2.179, 4.358, 0.0], [2.179, 2.179, 1.544], [2.179, 6.537, 1.544], [0.0, 6.537, 3.088], [0.0, 2.179, 3.088], [0.0, 0.0, 4.62], [0.0, 4.358, 4.62], [2.179, 4.358, 6.152], [-2.179, 4.358, 6.152], [2.177, 2.179, 7.678], [2.177, 6.537, 7.678], [-0.002, 6.535, 9.216], [-0.002, 2.176, 9.216], [-0.003, 4.355, 10.745], [-0.003, 8.714, 10.745], [-2.182, 4.353, 12.3], [2.176, 4.353, 12.3], [-2.163, 6.53, 13.848], [-2.163, 2.172, 13.848], [0.015, 2.169, 15.201], [0.015, 6.527, 15.201], [1.131, 4.348, 15.26], [-3.227, 4.348, 15.26], [-1.098, 4.348, 15.266], [3.26, 4.348, 15.266], [-2.164, 6.527, 16.316], [-2.164, 2.168, 16.316], [0.015, 3.255, 17.462], [0.015, 7.614, 17.462], [0.015, 5.44, 17.463], [0.015, 1.082, 17.463], [-2.165, 4.347, 17.497], [2.194, 4.347, 17.497], [-2.164, 2.168, 18.582], [-2.164, 6.526, 18.582], [0.015, 2.168, 19.723], [0.015, 6.526, 19.723], [3.272, 4.347, 19.751], [-1.086, 4.347, 19.751], [-3.242, 4.347, 19.751], [1.116, 4.347, 19.751], [-2.164, 2.168, 20.879], [-2.164, 6.526, 20.879], [2.194, 4.347, 22.035], [-2.164, 4.347, 22.035], [0.015, 3.246, 22.006], [0.015, 7.604, 22.006], [0.015, 1.09, 22.006], [0.015, 5.448, 22.006], [-2.164, 2.167, 23.175], [-2.164, 6.525, 23.175]]}}], "notes_on_the_results": {"notes": ["at electron barriers under 0.15 eV the Fermi level is inside r²SCAN's own conduction band, whose electrons may hold the barrier up", "the search could add or remove atoms at the chemical potentials given, as if from a reservoir, and the interface energy includes what that gained; had the two crystals been their only source, with pure elements left over or the alloy's proportions shifted, the same cells would give 2.26 J/m², or less if those elements reacted in turn", "along (001) this ordered alloy is a stack of pure planes, and the search tried only three of each face's four endings, so which parent compound's layer meets the contact, and a surplus of up to a plane, may come from that limit or from only a slight preference"]}, "run_times": ["structure search with the learned potential PET-MAD (80 atoms): 431 s on 16 vCPUs (Intel Xeon).", "r²SCAN relaxation in our DFT code (80 atoms): 93 s on 16 vCPUs (AMD EPYC).", "r²SCAN single point in our DFT code (80 atoms): 203 s on 16 vCPUs (AMD EPYC)."]}